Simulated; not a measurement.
{"formula": "Sn4TeS3", "space_group": "Pm", "property": "second-order optical susceptibility", "method": {"name": "r²SCAN perturbation theory to third order, for the electrons at low frequency with the ions held, on the structure from r²SCAN+rVV10", "program": "The DFT code, with our own scripts for the figures over directions", "known_error": "In our tests on CdTe, ZnGeP₂, GaAs and ZnO, whose gaps in r²SCAN are under 1.5 eV, the largest entries were 1.2, 1.2, 1.35 and 3.2 times those measured with infrared light (ZnO's by Zu et al., arXiv:2304.14532), and a smaller entry was far rougher."}, "notes": ["The response has local fields but no excitons, and keeps r²SCAN's own gap, which is about 0.7 eV on its k-mesh, though a mesh can miss the band edges.", "d is half of χ⁽²⁾, in Voigt's notation with x, y and z along a, b and c. Symmetry, and Kleinman's at low frequency, gives the entries that aren't listed, and all change sign in the inverted crystal.", "A powder's d is Kurtz and Perry's root mean square over orientations, which ignores phase matching. The largest d is a size, without its sign.", "Where a cation has a lone pair, as Pb, Bi and Sn can, r²SCAN can greatly overstate the polar distortion, as it did in PbTiO₃ and Sn₂P₂S₆.", "The values leave out spin–orbit coupling.", "The remaining notes are on the crystal's structure and ground state.", "Without spin–orbit coupling, a narrow gap in r²SCAN+rVV10 of a compound of Sb, Te, Hg or Tl can be too wide as well as too narrow."], "structure": {"cell": {"a": 4.664, "b": 4.065, "c": 11.295, "beta": 90.16}, "sites": [["Sn", "1a", 0, 0, 0], ["Sn", "1a", 0.1955, 0, 0.4691], ["Sn", "1b", 0.4037, 0.5, 0.7254], ["Sn", "1b", 0.702, 0.5, 0.2116], ["Te", "1a", 0.8493, 0, 0.7415], ["S", "1a", 0.3414, 0, 0.2413], ["S", "1b", 0.351, 0.5, 0.9572], ["S", "1b", 0.8361, 0.5, 0.4359]], "relaxed_in": "r²SCAN+rVV10", "starting_structure": "a calculated one, made by putting other elements into a structure from the Materials Project or the Crystallography Open Database and relaxing it with the learned potential PET-OMat"}, "values": {"powder_d_pm_per_V": 123, "largest_d_with_pump_and_harmonic_polarised_alike_pm_per_V": 206, "light_polarised_for_that_d": "at θ = 77° from z and φ = 129° from x", "d_pm_per_V": {"d12": 146, "d33": 114, "d11": 82.4, "d32": -60.6, "d31": -48.4, "d13": -8.63}, "refractive_indices_for_light_polarised": {"at θ = 12° from z and φ = 0° from x": 3.775, "at θ = 78° from z and φ = 180° from x": 3.856, "along b": 4.073}, "miller_ratio_pm_per_V": 0.043}, "ground_state": {"method": "r²SCAN+rVV10", "program": "dft", "energy_above_hull_meV_per_atom": 32, "magnetic_order": "none"}, "notes_on_the_results": {"notes": ["Miller's ratio is the powder's d over the cube of the mean linear susceptibility. The run bounds its own numerical error at 0.21 pm/V in an entry of d."]}, "run_times": {"this_property": ["r²SCAN DFPT Raman tensors and χ⁽²⁾ with their ground state (8 atoms, 60 k-points, 2,016-point k-mesh for the density and further k-points of its own for the field's response): 37 min on 16 vCPUs (Intel Xeon)."]}}